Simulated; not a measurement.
{"formula": "Zn2P2O7", "space_group": "C2/m", "property": "point defect", "of": {"defect": "Al on Zn's site"}, "method": {"name": "r²SCAN supercell at one k-point, searched from several starting structures in PBEsol, corrected for its size, and set against HSE06's band edges", "program": "VASP 6.6.1, with our DFT code for the band edges and the permittivity, and pydefect 0.10.1 for the correction", "known_error": "Twenty donors' levels were 0.15 eV from measured ones on average, but the seven deeper than 0.1 eV were 0.4 off and the worst 1.4; formation energies were 0.5 eV off for Schottky and Frenkel pairs, nearly all in halides, and a like calculation of neutral oxygen vacancies was 0.8 eV off."}, "notes": ["Charges from +1 to −1 were calculated, in a supercell of 88 atoms whose images lie 9.7 Å apart. There, at one k-point, VASP relaxed eight defect structures with PBEsol, and then, with r²SCAN, the best at each charge that the defect held. A relaxation stops, often at its first step in the second functional, once it is predicted to gain under 4 meV more in the first or 8 meV in the second, and that gain is counted. One that runs out of steps may have up to 50 meV left. The size correction (after Kumagai and Oba) uses a static permittivity of 8 to 27 by axis.", "The remaining notes are on the crystal's structure and ground state.", "A real form can lie above another if it is made at high pressure or temperature. DFT can also misrank two forms, as r²SCAN puts rutile above anatase, and hcp Co above bcc.", "The gap in r²SCAN is typically 20 to 30% too narrow, by our tests."], "caution": "Some of these results are doubtful; see the notes after them.", "values": {"host_band_gap_eV": 5.93, "stable_charges": [1, 0], "further_charges_may_be_stable": true, "transition_levels": [{"charges": "+1/0", "above_valence_band_eV": 5.39, "below_conduction_band_eV": 0.55, "kind": "electron localised at the defect"}], "formation_energy_with_fermi_level_at_valence_band_top_eV": {"+1": -2.88, "0": 2.5}, "formation_energy_with_fermi_level_in_mid_gap_eV": 0.08, "growth_for_these_energies": {"favours_the_defect": "most", "chemical_potentials_from_elements_at_0_K_eV": {"Al": -4.16, "Zn": -0.58}, "in_equilibrium_with": ["solid Zn₃(PO₄)₂ from the Materials Project", "solid ZnP₂ from the Materials Project", "solid AlPO₄ from the Materials Project"]}, "unpaired_electrons": {"+1": 0, "0": 1}, "capture_of_a_carrier": {"charge_before": 0, "captures": "hole", "zero_phonon_line_eV": 5.39, "relaxation_energy_eV": 1.67, "mean_phonon_energy_meV": 64, "huang_rhys_factor": 26.3, "classical_barrier_to_nonradiative_capture_eV": 2.06, "emission_peak_if_radiative_eV": 3.71, "emission_width_at_300_K_eV": 0.84}}, "structure": {"cell": {"a": 6.563, "b": 8.263, "c": 4.513, "beta": 104.86}, "sites": [["Zn", "4g", 0, 0.3094, 0], ["P", "4i", 0.2157, 0, 0.4071], ["O", "2c", 0, 0, 0.5], ["O", "4i", 0.382, 0, 0.7136], ["O", "8j", 0.2224, 0.153, 0.222]], "relaxed_in": "r²SCAN", "starting_structure": "a calculated one from the Materials Project"}, "ground_state": {"method": "r²SCAN", "program": "our DFT code", "energy_above_hull_meV_per_atom": 10, "magnetic_order": "none"}, "notes_on_the_results": {"notes": ["Aligned by the mean electrostatic potential, HSE06's valence-band top lies 0.95 eV below r²SCAN's, and its conduction-band bottom 0.44 eV above r²SCAN's, whose gap is 4.54 eV with the supercell's settings. Unless it is said below, a deep level stays put while those edges move, so its depth changes by that edge's shift.", "At the level (+1/0) the electron is localised on a single Zn (one with 4 O neighbours). Its energy is taken from the orbital that it fills, in the distorted cell with that orbital empty, since r²SCAN would spread it out, and moves with the conduction-band bottom from r²SCAN to HSE06. It isn't known whether the defect can turn negative, since no starting structure put a second electron into the first one's distortion.", "At a charge of +1, it has 6 O at 1.84 to 2.03 Å, where Zn had 6 O at 2.01 to 2.31 Å. At a charge of 0 the defect has the localised electron. 57% of its orbital is on one Zn, with 16% in all on two O nearby. The Zn's 4 bonds to O, of 2.00 to 2.12 Å, lengthen by between 0.16 and 0.24 Å.", "At a charge of 0 the defect can capture a hole from the valence-band top, which frees 5.39 eV. The atoms then move, by 3.8 amu^½ Å in mass-weighted distance, and give 1.67 eV to phonons, so the emission peaks at 3.71 eV. Of that relaxation, 0.42 eV is the correction for the cell's size, mostly for the ions' polarisation beyond it. The motion and its forces are only those within the cell. By the forces that set off that motion, the phonons' mean energy is 64 meV, and so the Huang–Rhys factor is 26. That makes the band 0.77 eV wide at half its height in the cold, and 0.84 eV at 300 K. The two states' parabolas cross 2.1 eV up, which is the classical barrier to capture without light. Any error in HSE06's gap passes into these energies. Stiff modes rule the phonons' mean energy, so the Huang–Rhys factor is a lower bound. The hole is taken from its band's edge, though by this method it first traps itself in this crystal, by 0.65 eV, which would lower the zero-phonon line by as much. In our tests in GaN, this method's emission peaks were 0.15 to 0.9 eV too low.", "O₂ is taken as no richer than at 1000 K and 1 bar, and all else is at 0 K. With the Fermi level less than 2.88 eV above the valence-band top its energy is below zero, so it would form until it had pushed the Fermi level back.", "Only the nearest neighbours are listed, so longer bonds may be left out. HSE06 often makes so wide a gap too narrow, by a few tenths of an eV or, in the widest, by over 2 eV, so levels may lie further from one edge or both than is given, and one just inside the true gap may be missed. The edges' error also passes into the formation energies of charged states, and of those with a shallow or localised carrier.", "The remaining notes are on the crystal's structure and ground state.", "The crystal lies 10 meV per atom above another structure of this formula, one from the Materials Project in space group Pbcm."]}, "run_times": {"this_property": ["Our DFT code, r²SCAN single point (11 atoms, 80 k-points): 6 s on 4 vCPUs (Intel Xeon).", "Our DFT code, HSE06 single point with band energies (11 atoms, 48 k-points, bands at 1 k-point): 12 s on 16 vCPUs (Intel Xeon).", "Our DFT code, r²SCAN single point with band energies (11 atoms, 192 k-points, bands at 4 k-points): 8 s on 4 vCPUs (Intel Xeon).", "Our DFT code, r²SCAN DFPT Γ-point phonons, permittivity and Born charges with their ground state (11 atoms, 80 k-points): 1.7 min on 16 vCPUs (Intel Xeon).", "pydefect, finite-size charge corrections, 13 runs: 2 to 3 s each on 4 vCPUs (Intel Xeon), summing to 29 s.", "Its runs, timed or not, include those on the perfect crystal, and any on an element, but not those behind its hull of competing phases."]}}